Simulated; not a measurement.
{"formula": "SrGa4O7", "space_group": "C2/c", "property": "relaxed structure and formation energy", "method": {"name": "r²SCAN", "program": "dft", "known_error": "On oxides and halides in our tests, it missed measured formation enthalpies by 0.07 eV per atom and volumes by 1% on average. Its competing phases and elements may have used one too. Put on one zero, their energies agreed within 0.13 meV per atom in nine of ten, but about one magnetic run in fifty ended in another state."}, "notes": ["A learned potential took the relaxation's first steps, and DFT finished it. No distortion of lower symmetry was looked for, except any that an order of spins or orbitals brings, so the crystal may be unstable against one.", "The hull is built from a list of measured and predicted phases of these elements, in the same method. Most of those were relaxed by a learned potential and then loosely by DFT, which in a few left the potential's cell as it was.", "A label such as Ga1 counts that element's sites, in the structure's order.", "The formation energy is relative to fcc Sr (ferromagnetic in r²SCAN, unlike the real metal; the moments lower that metal by about 8 meV per Sr atom), α-Ga and O₂ molecules.", "Our list of phases has no other structure of this formula, so none was compared.", "The gap in r²SCAN is typically 20 to 30% too narrow, by our tests."], "structure": {"cell": {"a": 13.488, "b": 9.215, "c": 5.713, "beta": 105.82}, "sites": [["Sr", "4e", 0, 0.1867, 0.25], ["Ga", "8f", 0.1195, 0.4396, 0.7596], ["Ga", "8f", 0.1684, 0.0881, 0.797], ["O", "4e", 0, 0.4651, 0.25], ["O", "8f", 0.1162, 0.0455, 0.0528], ["O", "8f", 0.1205, 0.2576, 0.6466], ["O", "8f", 0.1887, 0.4375, 0.0947]], "relaxed_in": "r²SCAN", "before_relaxation": {"source": "a measured one from the Crystallography Open Database", "space_group": "C2/c", "cell": {"a": 13.46, "b": 9.19, "c": 5.69, "beta": 105.8}, "sites": [["Sr", "4e", 0, 0.188, 0.25], ["Ga", "8f", 0.1196, 0.4408, 0.7583], ["Ga", "8f", 0.1682, 0.0863, 0.798], ["O", "4e", 0, 0.464, 0.25], ["O", "8f", 0.115, 0.051, 0.058], ["O", "8f", 0.119, 0.25, 0.648], ["O", "8f", 0.19, 0.437, 0.088]]}}, "values": {"formation_energy_eV_per_atom": -2.302, "energy_above_hull_meV_per_atom": 4, "cohesive_energy_eV_per_atom": 5.06, "band_gap_eV": 3.21, "gap_is_direct": true, "least_direct_gap_eV": 3.21, "density_g_per_cm3": 4.65, "volume_Å3_per_atom": 14.23, "magnetic_order": "none", "dimensions_of_bonding": 3, "is_polar": false, "nearest_neighbours_Å": {"Ga–O": 1.8, "Sr–O": 2.49}, "neighbours": {"Sr": "7 O (5 at 2.49 to 2.57 and 2 at 2.92 Å)", "Ga1 and Ga2": "4 O at 1.80 to 1.89 Å [GaO₄ tetrahedron, angles 102 to 122°]", "O1 and O3": "2 Ga at 1.80 to 1.82 Å (122 to 132° apart) and 1 Sr at 2.49 to 2.57 Å", "O2": "2 Ga at 1.83 and 1.85 Å (127° apart) and 2 Sr at 2.53 and 2.92 Å", "O4": "3 Ga (1 at 1.87, 1 at 1.88 and 1 at 1.89 Å)"}, "shortest_distances_of_other_pairs_Å": {"Ga–Ga": 3.07, "Sr–Ga": 3.36}, "lowest_mixture_of_other_formulas": [{"formula": "SrGa12O19", "space_group": "P6_3mc", "share_of_atoms": 0.533, "formation_energy_eV_per_atom": -2.172, "structure_is_from": "the Materials Project"}, {"formula": "SrGa2O4", "space_group": "P2_1/c", "share_of_atoms": 0.467, "formation_energy_eV_per_atom": -2.46, "structure_is_from": "the Materials Project"}], "energy_above_that_mixture_meV_per_atom": 4}, "measured": ["Measured at an unlisted temperature: a = 13.460 Å, b = 9.190 Å, c = 5.690 Å and β = 105.80° (Deiseroth and Müller-Buschbaum, Zeitschrift für anorganische und allgemeine Chemie, 1972; COD 2002229). The relaxed volume is 0.9% larger. In the measured cell, the relaxed fractional coordinates put every atom within 0.08 Å of its measured place.", "Measured: volume 14.11 Å³/atom (diffraction)."], "notes_on_the_results": {"notes": ["Through its 7 O, Sr shares edges with 2 Sr and 4 Ga, and corners with 6 Ga. Through its 4 O, Ga1 shares corners with 2 Sr and 6 Ga (Ga–O–Ga 109 to 132°). Through its 4 O, Ga2 shares edges with 2 Sr, and corners with 1 Sr and 5 Ga (Ga–O–Ga 121 to 132°).", "The relaxed crystal is itself among the listed phases, one from the Materials Project, and the Materials Project or the COD lists a sample in its space group.", "No moments survive from a start with parallel spins.", "The band gap is direct, at Γ."]}, "run_times": {"relaxation_and_ground_state": ["r²SCAN single point, 2 runs (24 atoms): 22 s (135 k-points) and 49 s (32 k-points, spin-polarised) on 4 vCPUs (AMD EPYC).", "r²SCAN relaxation (24 atoms, 32 k-points, 4 steps): 25 s on 4 vCPUs (Intel Xeon 6975P-C).", "r²SCAN single point with band energies, 2 runs (24 atoms, 32 k-points): 12 s (bands at 13 k-points) and 27 s (bands at 62 k-points) on 4 vCPUs (AMD EPYC).", "Together these used 9.0 vCPU-minutes."]}}